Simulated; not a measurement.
{"formula": "Ba2ZnIn3", "space_group": "Cm", "property": "electric field gradients and quadrupole couplings", "method": {"name": "r²SCAN", "program": "dft", "known_error": "In our tests on 74 crystals, 83 quadrupole couplings of various elements lay typically 10% from the measured ones, and within 25% four times in five, though small ones can be far off."}, "notes": ["The gradients are for atoms at rest. Vzz is the tensor's principal value of largest size. A coupling is the size of eQVzz/h, for the isotope's tabulated quadrupole moment Q (Stone, IAEA, INDC(NDS)-0833, 2021). A site's number counts its element's sites in the structure's order.", "Spin–orbit coupling is left out, which can move the gradients at and beside In. In our tests it moved some heavy elements' by next to nothing, and Bi's in Bi₂Se₃ by over half."], "caution": "Some of these results are doubtful; see the notes after them.", "structure": {"cell": {"a": 12.029, "b": 5.131, "c": 8.532, "beta": 135.03}, "sites": [["Ba", "2a", 0, 0, 0], ["Ba", "2a", 0.1038, 0, 0.6036], ["Zn", "2a", 0.3846, 0, 0.5588], ["In", "2a", 0.3907, 0, 0.2138], ["In", "2a", 0.7012, 0, 0.01], ["In", "2a", 0.7219, 0, 0.4019]], "relaxed_in": "r²SCAN", "starting_structure": "a calculated one from the Alexandria database"}, "values": {"sites": {"Ba1": {"Vzz_1e21_V_per_m2": 5.34, "asymmetry": 0.21, "isotope": "137Ba", "quadrupole_coupling_size_MHz": 30.5, "highest_NQR_line_MHz": 15.3}, "Ba2": {"Vzz_1e21_V_per_m2": 6.87, "asymmetry": 0.06, "isotope": "137Ba", "quadrupole_coupling_size_MHz": 39.2, "highest_NQR_line_MHz": 19.6}, "Zn": {"Vzz_1e21_V_per_m2": 1.32, "asymmetry": 0.19, "isotope": "67Zn", "quadrupole_coupling_size_MHz": 3.88, "highest_NQR_line_MHz": 1.16}, "In1": {"Vzz_1e21_V_per_m2": -3.59, "asymmetry": 0.74, "Vzz_axis": "at 46° to its shortest bond (to Zn)", "isotope": "115In", "quadrupole_coupling_size_MHz": 67.1, "highest_NQR_line_MHz": 10.7}, "In2": {"Vzz_1e21_V_per_m2": -2.92, "asymmetry": 0.7, "Vzz_axis": "at 42° to its shortest bond (to Zn)", "isotope": "115In", "quadrupole_coupling_size_MHz": 54.5, "highest_NQR_line_MHz": 8.7}, "In3": {"Vzz_1e21_V_per_m2": 7.02, "asymmetry": 0.24, "Vzz_axis": "at 75° to its shortest bond (to Zn)", "isotope": "115In", "quadrupole_coupling_size_MHz": 131, "highest_NQR_line_MHz": 21.7}}}, "ground_state": {"method": "r²SCAN", "program": "dft", "energy_above_hull_meV_per_atom": 16, "magnetic_order": "none"}, "notes_on_the_results": {"notes": ["By Löwdin's projections, In1's p orbital along the axis of Vzz holds 0.82 electrons, and the two across it 0.70 each on average; In2's p orbital along the axis of Vzz holds 0.82 electrons, and the two across it 0.73 each on average; In3's p orbital along the axis of Vzz holds 0.66 electrons, and the two across it 0.87 each on average. These counts move charge from anions to cations, so they compare only between sites with like neighbours, and to about 0.03 electron. In our tests such counts followed large changes of a gradient, but not always those of about 10%.", "At Ba1, Ba2 and Zn, a coarser mesh of k-points may change the gradient by up to a quarter, or by 0.04 × 10²¹ V/m² where it is small."]}, "run_times": {"this_property": ["r²SCAN single point with electric field gradients, 2 runs (6 atoms): 25 s (1,176 k-points) and 64 s (2,304 k-points) on 16 vCPUs (AMD EPYC).", "r²SCAN single point (6 atoms, 500 k-points): 54 s on 4 vCPUs (AMD EPYC).", "Together these used 27 vCPU-minutes."]}}